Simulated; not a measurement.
{"formula": "KCu2SnF8", "space_group": "P-1", "property": "electric field gradients and quadrupole couplings", "method": {"name": "r²SCAN+U (U = 3 eV on Cu)", "program": "dft", "known_error": "In our tests on 74 crystals, none a known magnet or with a U, 83 quadrupole couplings lay typically 10% from the measured ones, but small ones can be far off, and in four salts with nearly degenerate d orbitals Fe's Mössbauer splittings were mostly 1.6 to 3 times too large."}, "notes": ["The gradients are for atoms at rest. Vzz is the tensor's principal value of largest size. A coupling is the size of eQVzz/h, for the isotope's tabulated quadrupole moment Q (Stone, IAEA, INDC(NDS)-0833, 2021). A site's number counts its element's sites in the structure's order.", "Spin–orbit coupling is left out, which can move the gradients at and beside Sn. In our tests it moved some heavy elements' by next to nothing, and Bi's in Bi₂Se₃ by over half.", "The gradients are those of the magnetic state, whose order, uneven filling of the orbitals or slight distortion can give a site a gradient or an asymmetry that the structure's symmetry forbids. Where it makes a site's atoms differ, the largest is given. An NQR line leaves out the hyperfine field of that order, which would split it.", "The remaining notes are on the crystal's structure and ground state.", "r²SCAN+U can choose the wrong magnetic order, or give one to a crystal that really has none."], "caution": "Some of these results are doubtful; see the notes after them.", "structure": {"cell": {"a": 4.815, "b": 5.248, "c": 7.49, "alpha": 75.74, "beta": 79.74, "gamma": 81.11}, "sites": [["K", "1a", 0, 0, 0], ["Cu", "2i", 0.4383, 0.4731, 0.2135], ["Sn", "1b", 0, 0, 0.5], ["F", "2i", 0.1485, 0.7543, 0.7163], ["F", "2i", 0.2167, 0.7883, 0.3242], ["F", "2i", 0.3057, 0.2312, 0.4548], ["F", "2i", 0.426, 0.2771, 1.0125]], "relaxed_in": "r²SCAN+U (U = 3 eV on Cu)", "starting_structure": "a calculated one from the Alexandria database"}, "values": {"sites": {"K": {"Vzz_1e21_V_per_m2": -2.78, "asymmetry": 0.92, "isotope": "39K", "quadrupole_coupling_size_MHz": 4.05, "highest_NQR_line_MHz": 2.29}, "Cu": {"Vzz_1e21_V_per_m2": -6.8, "asymmetry": 0.98, "isotope": "63Cu", "quadrupole_coupling_size_MHz": 36.2, "highest_NQR_line_MHz": 20.8}, "Sn": {"Vzz_1e21_V_per_m2": -3.59, "asymmetry": 0.93}, "F1": {"Vzz_1e21_V_per_m2": 12.3, "asymmetry": 0.07}, "F2": {"Vzz_1e21_V_per_m2": 14.3, "asymmetry": 0.09}, "F3": {"Vzz_1e21_V_per_m2": 12.0, "asymmetry": 0.49}, "F4": {"Vzz_1e21_V_per_m2": 8.96, "asymmetry": 0.31}}}, "ground_state": {"method": "r²SCAN+U", "program": "dft", "energy_above_hull_meV_per_atom": 98, "magnetic_order": "ferromagnetic", "kind_of_order_is_decided_in_this_method": false}, "notes_on_the_results": {"notes": ["By Löwdin's projections, Cu's d orbitals hold 9.54 electrons, and dxy + dx²−y² − (dxz + dyz)/2 − dz² is −0.36, with z along the axis of Vzz. These counts move charge from anions to cations, so they compare only between sites with like neighbours, and to about 0.03 electron. A positive imbalance makes Vzz more positive, but uneven p orbitals, which aren't counted, often outweigh it.", "At K, Sn, F1, F2, F3 and F4, a coarser mesh of k-points may change the gradient by up to a quarter, or by 0.04 × 10²¹ V/m² where it is small.", "Where the asymmetry is near 1, Vzz's sign and axis say little.", "The remaining notes are on the crystal's structure and ground state.", "The lowest calculated mixture of competing phases rests on the fitted energy of Cu, with which that metal's compounds are usually off by 0.1 eV for each of its atoms, and seldom by over 0.3. Alloys and other metal-rich compounds of Cu are left out in r²SCAN+U, and one of them might lower the mixture.", "The magnetic order is undecided, since the lowest states are too close to rank with confidence.", "The electrons with a U may settle in several states, and this is the lowest that a search found in this cell.", "The ground state's Fermi level lies about 0.2 eV above a gap of about 1.9 eV, with 1 electron between them for every 12 atoms, and about 0.2 eV below a gap of about 0.8 eV, with 1 hole between them for every 12 atoms.", "The crystal comes out as a metal with its U, which suits insulators: a U favours moments, and an order of charges or orbitals that would open a gap can be missed."]}, "run_times": {"this_property": ["r²SCAN+U single point with electric field gradients, 2 runs (12 atoms, spin-polarised): 2.3 min (540 k-points) and 3.8 min (1,092 k-points) on 16 vCPUs (Intel Xeon).", "r²SCAN+U single point (12 atoms, 576 k-points, spin-polarised): 1.7 min on 16 vCPUs (Intel Xeon).", "Together these used 2.1 vCPU-hours."]}}